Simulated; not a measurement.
{"formula": "CsNaNpBr6", "space_group": "P-31c", "property": "Bader charges", "method": {"name": "r²SCAN+U (U = 1 eV on Np), with Bader's analysis of the density", "program": "our DFT code", "known_error": "In our tests on over 100 crystals, our DFT code's and VASP's mean charges of an element differed by 0.01 e in the median, and by about 0.3 e at most, in perchlorates, where our DFT code's match a calculation with all the electrons."}, "notes": ["A Bader charge is not an oxidation state: in a salt it's usually smaller, and in an alloy it also counts how the atoms share the space.", "Our own script averages the atoms' charges, and gives any maximum of the density on a bond between two like atoms of a non-metal or metalloid to those atoms.", "The values leave out spin–orbit coupling.", "The remaining notes are on the crystal's structure and ground state.", "The ground state's moments on neptunium are the spins alone, without the orbital moments that spin–orbit coupling brings. The real moments on neptunium, and their order, may be quite different, or they may vanish.", "With spin–orbit coupling a gap in r²SCAN+U is usually too narrow, so it needn't be nearer the real one than the gap without.", "r²SCAN+U can choose the wrong magnetic order, or give one to a crystal that really has none."], "caution": "The crystal's structure or ground state is in some doubt; see the notes after the results.", "structure": {"cell": {"a": 7.45, "c": 16.142}, "sites": [["Cs", "2b", 0, 0, 0], ["Na", "2c", "1/3", "2/3", 0.25], ["Np", "2d", "2/3", "1/3", 0.25], ["Br", "12i", 0.0191, 0.374, 0.6503]], "relaxed_in": "r²SCAN+U (U = 1 eV on Np)", "starting_structure": "a calculated one from the Alexandria database"}, "values": {"mean_charges_e": {"Cs": 0.89, "Na": 0.88, "Np": 2.2, "Br": -0.66}, "mean_basin_volumes_Å3": {"Cs": 40.7, "Na": 9.8, "Np": 19.6, "Br": 43.7}}, "ground_state": {"method": "r²SCAN+U", "program": "our DFT code", "energy_above_hull_meV_per_atom": 20, "magnetic_order": "ferromagnetic", "kind_of_order_is_decided_in_this_method": false}, "notes_on_the_results": {"notes": ["The basins leave out 14% of the cell, where the density is under 0.001 electrons per bohr³.", "The remaining notes are on the crystal's structure and ground state.", "The magnetic order is undecided, since the lowest states are too close to rank with confidence. The spins lie 7.4 Å or more apart and hardly couple, so they would be paramagnetic at all but the lowest temperatures."]}, "run_times": {"this_property": ["Our DFT code, r²SCAN+U single point with Bader charges (18 atoms, 75 k-points, spin-polarised): 27 s on 16 vCPUs (AMD EPYC)."]}}